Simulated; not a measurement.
{"material": "amorphous Si₇₈C₂₂ at 2.201 g/cm³", "family": "covalent amorphous films", "design": {"base": "Si", "second": "C", "second_percent": 22, "third": null, "third_percent": 0, "fourth": null, "fourth_percent": 0, "packing": 91}, "nominal_atomic_percent": {"C": 22.0, "Si": 78.0}, "method": "One cell of this glass, which learned potentials quenched from the melt and DFT then relaxed. One cell's values scatter about the glass's. Springs hindered gas molecules from forming while it was hot, and where there is Si they also hinder any O from bonding to C or H. The density is an input. So fast a quench leaves far more dangling bonds than a real film has, and the composition may really crystallise or unmix. VASP then calculated the cells in r²SCAN+rVV10 at one k-point, without spin. A cell counts as relaxed if no force is over 0.15 eV/Å. A learned potential proposes how the ions follow a strain or a field, and directions in which it slides are pinned. That can leave one cell's modulus a fifth too high. The moduli are Voigt's averages, an upper bound. Neighbours are counted within 0.4 Å of the sum of their covalent radii but not across four-membered rings, and their means are over the atoms other than hydrogen. The mean bond length averages each kind of bond's median, and leaves out bonds to hydrogen. The formation energy is from the elements' crystals and molecules, whose runs had their own cutoff and k-meshes, with no correction. The electrons' responses are plain r²SCAN's. The spectrum is of independent electrons on a finer mesh, with the empty bands raised by HSE06's shift. The index is at 633 nm, from ε∞ in a finite field, with that spectrum's dispersion. A defect's absorption can pull a cell's index below √ε∞.", "check_against_measurements": {"summary": "Against measurements on deposited films, at their measured densities, this method's mean error, and its root-mean-square error in a change, were: Young's modulus 15% high and 31% (9 cases, and 4 with no value); index 31% high and 76% (10 cases, and 7 with no value); dielectric constant κ 4% low and 23% (13 cases, and 1 with no value). Over amorphous materials of all sorts, they were 1% high and 2% for 50 bond lengths, and 1% high and 13% for 53 coordination numbers. The index did no better than predicting no change. No formation energy or thermal conductivity was compared.", "properties": {"Young's modulus": {"bar": "missed, with an error in a change of 31%, against a bar of 22% and 143% for predicting no change", "least_change_taken_as_resolved": "37%"}, "dielectric constant κ": {"bar": "missed, with an error in a change of 23%, against a bar of 15% and 40% for predicting no change", "least_change_taken_as_resolved": "27%"}, "mean bond length": {"bar": "missed, with an error in a change of 2.7% among films, against a bar of 2% and 22% for predicting no change", "least_change_taken_as_resolved": "4%"}, "mean coordination number": {"bar": "missed, with an error in a change of 13% (15% among films), against a bar of 10% and 69% for predicting no change", "least_change_taken_as_resolved": "17%"}}, "failed": {"refractive index": "an error in a change of 76%, against a bar of 3.5% and 18% for predicting no change"}}, "atoms_in_the_cell": {"C": 22, "Si": 78}, "density_g_per_cm3": 2.201, "youngs_modulus_gpa": 110.998, "mean_coordination": 3.94, "mean_bond_length_angstrom": 2.197, "formation_energy_ev_per_atom": 0.309, "pressure_gpa": -4.871, "bulk_modulus_gpa": 55.173, "shear_modulus_gpa": 47.651, "hse06_gap_between_levels_at_gamma_ev": 0.41, "failures": ["It gave no response to a field. Its gap in r²SCAN is under 0.25 eV, which is too narrow for a finite field."], "structure_from_the_learned_potential": {"cubic_cell_side_angstrom": 12.281, "positions_angstrom": {"C": [[5.878, 4.462, 0.148], [2.367, 1.557, 9.337], [4.226, 6.614, 10.965], [2.871, 2.897, 2.223], [3.527, 10.42, 4.387], [0.744, 5.026, 0.951], [5.206, 2.453, 9.758], [3.094, 3.751, 11.63], [0.086, 2.946, 11.082], [11.995, 2.266, 1.786], [10.784, 5.661, 11.259], [1.311, 5.523, 9.999], [4.959, 1.397, 0.313], [9.984, 4.887, 2.132], [1.785, 0.124, 2.766], [2.024, 0.991, 12.215], [9.515, 2.99, 12.092], [4.345, 11.613, 10.427], [11.186, 0.161, 12.087], [3.641, 5.843, 1.821], [4.835, 0.652, 3.184], [3.336, 10.887, 1.168]], "Si": [[9.936, 6.437, 3.321], [6.476, 3.635, 1.745], [11.829, 4.107, 2.218], [6.36, 12.103, 3.657], [2.779, 7.556, 1.954], [2.759, 3.531, 4.019], [8.792, 1.513, 3.326], [0.549, 6.915, 1.285], [3.519, 11.682, 2.933], [8.531, 3.852, 2.915], [1.901, 2.37, 11.013], [11.212, 2.073, 0.015], [7.032, 2.104, 9.55], [5.12, 10.908, 5.463], [3.685, 0.017, 12.152], [11.354, 7.471, 11.602], [8.542, 3.579, 10.446], [9.199, 10.103, 1.508], [3.141, 8.211, 10.877], [6.162, 10.887, 10.359], [10.187, 4.95, 9.504], [3.176, 5.135, 10.342], [10.139, 11.764, 10.652], [11.2, 1.027, 3.059], [3.523, 6.946, 5.389], [1.777, 10.541, 5.318], [3.805, 9.169, 0.626], [8.314, 2.171, 1.042], [9.596, 9.341, 11.53], [10.867, 8.391, 6.807], [5.951, 6.827, 10.045], [1.35, 11.045, 1.465], [0.937, 0.363, 4.424], [6.432, 9.055, 6.511], [2.576, 4.403, 1.102], [2.545, 1.782, 5.73], [7.163, 8.905, 11.291], [6.994, 10.966, 1.655], [0.984, 7.428, 10.136], [4.648, 2.062, 2.086], [5.943, 9.106, 8.83], [8.707, 8.65, 5.682], [4.143, 0.888, 9.271], [4.495, 3.93, 8.7], [0.235, 8.645, 5.066], [11.108, 11.508, 1.5], [6.712, 0.634, 0.318], [6.282, 5.394, 8.144], [9.56, 4.883, 0.265], [6.338, 8.075, 3.243], [7.814, 0.176, 10.519], [1.062, 0.137, 9.175], [2.08, 10.708, 7.79], [0.733, 12.003, 11.616], [7.343, 5.271, 11.539], [4.182, 5.387, 3.669], [3.778, 10.005, 9.421], [1.442, 7.238, 6.467], [3.973, 0.151, 6.928], [8.737, 6.228, 5.362], [4.917, 6.111, 0.43], [0.104, 5.317, 6.486], [0.65, 8.691, 8.158], [3.915, 8.644, 3.866], [2.492, 2.831, 7.901], [8.726, 8.542, 3.267], [0.861, 4.378, 8.452], [11.553, 2.889, 9.367], [11.065, 0.616, 8.563], [5.959, 8.242, 0.922], [1.594, 1.623, 1.682], [6.43, 6.023, 4.457], [12.193, 6.957, 3.505], [5.552, 6.844, 6.47], [0.635, 4.743, 4.236], [10.272, 6.04, 7.241], [0.195, 4.779, 11.42], [4.836, 3.005, 11.573]]}}, "structure_relaxed_by_dft": {"cubic_cell_side_angstrom": 12.281, "positions_angstrom": {"C": [[5.886, 4.434, 0.11], [2.361, 1.531, 9.337], [4.191, 6.55, 10.908], [2.885, 2.886, 2.209], [3.501, 10.4, 4.4], [0.756, 5.047, 0.936], [5.204, 2.438, 9.734], [3.089, 3.735, 11.623], [0.099, 2.954, 11.082], [12.029, 2.298, 1.783], [10.794, 5.683, 11.261], [1.29, 5.499, 9.957], [4.966, 1.387, 0.303], [9.989, 4.93, 2.114], [1.788, 0.114, 2.749], [2.041, 0.983, 12.205], [9.536, 3.028, 12.097], [4.349, 11.584, 10.428], [11.21, 0.184, 12.136], [3.636, 5.817, 1.811], [4.828, 0.65, 3.211], [3.351, 10.847, 1.174]], "Si": [[9.931, 6.48, 3.312], [6.492, 3.651, 1.729], [11.848, 4.137, 2.195], [6.348, 12.053, 3.623], [2.791, 7.553, 1.926], [2.749, 3.511, 4.015], [8.837, 1.574, 3.306], [0.552, 6.952, 1.274], [3.513, 11.672, 2.939], [8.522, 3.934, 2.927], [1.909, 2.36, 11.009], [11.241, 2.09, 0.028], [7.053, 2.165, 9.534], [5.133, 10.843, 5.448], [3.689, 12.281, 12.15], [11.37, 7.495, 11.602], [8.577, 3.591, 10.447], [9.342, 10.153, 1.586], [3.153, 8.178, 10.866], [6.163, 10.841, 10.387], [10.205, 4.963, 9.5], [3.142, 5.078, 10.293], [10.121, 11.8, 10.715], [11.239, 1.088, 3.087], [3.507, 6.918, 5.386], [1.748, 10.552, 5.328], [3.863, 9.135, 0.605], [8.35, 2.227, 1.055], [9.632, 9.415, 11.58], [10.85, 8.396, 6.783], [5.892, 6.711, 9.933], [1.36, 11.011, 1.453], [0.936, 0.368, 4.423], [6.392, 9.041, 6.597], [2.57, 4.387, 1.09], [2.518, 1.749, 5.719], [7.219, 9.486, 12.008], [7.176, 11.099, 1.57], [0.996, 7.422, 10.124], [4.651, 2.048, 2.08], [5.936, 9.021, 8.922], [8.646, 8.643, 5.71], [4.141, 0.862, 9.281], [4.426, 3.868, 8.653], [0.231, 8.661, 5.058], [11.179, 11.547, 1.569], [6.751, 0.738, 0.276], [6.214, 5.269, 8.07], [9.562, 4.924, 0.253], [6.278, 8.085, 3.206], [7.793, 0.189, 10.485], [1.033, 0.126, 9.195], [2.013, 10.685, 7.821], [0.754, 11.972, 11.628], [7.327, 5.318, 11.481], [4.185, 5.351, 3.669], [3.758, 9.981, 9.409], [1.41, 7.197, 6.43], [3.982, 0.117, 6.916], [8.716, 6.217, 5.333], [4.873, 6.026, 0.377], [0.077, 5.264, 6.45], [0.657, 8.65, 8.14], [3.868, 8.622, 3.863], [2.46, 2.775, 7.873], [8.674, 8.585, 3.291], [0.847, 4.327, 8.403], [11.549, 2.893, 9.367], [11.037, 0.605, 8.617], [5.939, 8.014, 0.911], [1.621, 1.615, 1.67], [6.39, 6.061, 4.423], [12.196, 6.997, 3.488], [5.543, 6.833, 6.459], [0.628, 4.77, 4.208], [10.274, 6.054, 7.215], [0.196, 4.787, 11.413], [4.827, 2.988, 11.561]]}}, "run_times": ["melt and quenches on learned NEPs in LAMMPS, and an anneal on PET-MAD-S 1.6, 6 runs (100 atoms): 3,444 to 4,108 s each on 4 vCPUs (AMD EPYC).", "r²SCAN+rVV10 relaxation in VASP, 6 runs (100 atoms): 318 to 790 s each on 16 vCPUs (AMD EPYC, Intel Xeon).", "r²SCAN response to a field in VASP (100 atoms): 2,211 s on 16 vCPUs (AMD EPYC).", "r²SCAN+rVV10 force constants in VASP (100 atoms): 563 s on 16 vCPUs (Intel Xeon).", "r²SCAN+rVV10 elastic constants in VASP, 6 runs (100 atoms): 780 to 1,849 s each on 16 vCPUs (AMD EPYC, Intel Xeon).", "HSE06 levels in VASP, 4 runs (100 atoms): 74 to 970 s each on 16 vCPUs (AMD EPYC, Intel Xeon).", "r²SCAN optical spectrum in VASP, 4 runs (100 atoms): 454 to 758 s each on 16 vCPUs (AMD EPYC).", "r²SCAN response to a field in VASP, with no result, 3 runs: 52 to 87 s each on 16 vCPUs (AMD EPYC)."]}